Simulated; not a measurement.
{"formula": "K2CuP", "space_group": "Cmcm", "property": "lattice thermal conductivity", "of": {"temperature_K": 300}, "method": {"name": "the phonons' Boltzmann equation with three-phonon, four-phonon and isotope scattering, and wave-like tunnelling between branches, on forces from r²SCAN+rVV10", "program": "The DFT code, phono3py 4.13 and FourPhonon 1.3, with our own scripts for the force constants", "known_error": "In our test of r²SCAN near 300 K on 44 crystals that are bonded in three dimensions, it lay typically 13% above single crystals' measured values and 50% above polycrystals', and one in ten was off by a factor of 2."}, "notes": ["The crystal is taken as perfectly ordered, and any mixing of its elements on one kind of site, as in a solid solution, would usually lower the conductivity, and greatly if their masses differ widely.", "The conductivity is a mean over directions, for the perfect lattice as it is at 0 K, whether or not that survives to this temperature.", "The force constants were fitted to the forces in 140 randomly displaced supercells, with Born charges found by perturbation theory with r²SCAN.", "The strongest bonds set the cubic forces' share, which says little of a loosely held atom.", "The carriers' medians are weighted by the heat that each mode carries, and that of the free path needn't be the product of the other two. These medians follow whichever modes still carry the heat, so more scattering can raise them.", "Branches are counted from the lowest at each wavevector.", "The phonons' mesh has 1,386 wavevectors, and a listed mode's share of the heat is that of all its equivalent wavevectors together. The modes nearest Γ also stand for the longer waves that the mesh misses, so their shares, and those of the lowest frequencies, depend on the mesh.", "Tunnelling between branches is in the conductivity, and is left out of the shares of the heat and of the medians.", "Wavevectors q are in the reciprocal axes of the conventional cell.", "The remaining notes are on the crystal's structure and ground state.", "The gap in r²SCAN+rVV10 is typically 20 to 30% too narrow, by our tests."], "values": {"conductivity_W_per_m_K": 2.0, "conductivity_by_axis_W_per_m_K": {"a": 2.0, "b": 1.8, "c": 2.3}, "isotopically_pure_conductivity_W_per_m_K": 2.0, "conductivity_in_100_nm_grains_W_per_m_K": 1.7, "conductivity_by_axis_within_one_100_nm_grain_W_per_m_K": {"a": 1.6, "b": 1.5, "c": 2.0}, "frequency_below_which_heat_is_carried_in_100_nm_grains_cm-1": {"50%": 55, "90%": 128}, "percent_of_heat_by_the_lowest_three_branches_in_100_nm_grains": 69, "lattice_thermal_diffusivity_mm2_per_s": 1.3, "isochoric_heat_capacity_MJ_per_m3_K": 1.55, "heat_carriers": {"median_free_path_nm": 11, "median_speed_km_per_s": 2.3, "median_lifetime_ps": 4.6, "percent_of_heat_capacity_that_carries_half_the_heat": 2.3}, "frequency_below_which_heat_is_carried_cm-1": {"50%": 51, "90%": 123}, "percent_of_heat_by_frequency_cm-1": {"0 to 20": 10, "20 to 40": 25, "40 to 60": 27, "60 to 80": 14, "80 to 100": 7, "100 to 120": 7, "120 to 140": 5, "140 to 160": 2, "over 160": 4}, "percent_of_heat_by_branch": {"1": 24, "2": 27, "3": 23, "4": 2, "5": 2, "6": 2, "7 to 24": 21}, "modes_that_carry_the_most_heat": [{"branch": 2, "at": "q = (1/7, 1/9, 1/11)", "equivalent_wavevectors": 8, "frequency_cm-1": 24, "speed_km_per_s": 3.4, "lifetime_ps": 17, "percent_of_heat": 1.8}, {"branch": 3, "at": "q = (1/7, 1/9, 1/11)", "equivalent_wavevectors": 8, "frequency_cm-1": 37, "speed_km_per_s": 4.3, "lifetime_ps": 9.7, "percent_of_heat": 1.6}, {"branch": 3, "at": "q = (1/7, 0, 0)", "equivalent_wavevectors": 2, "frequency_cm-1": 22, "speed_km_per_s": 4.4, "lifetime_ps": 27, "percent_of_heat": 1.5}, {"branch": 3, "at": "q = (1/7, 0, 1/11)", "equivalent_wavevectors": 4, "frequency_cm-1": 27, "speed_km_per_s": 3.7, "lifetime_ps": 19, "percent_of_heat": 1.3}, {"branch": 3, "at": "q = (0, 1/9, 1/11)", "equivalent_wavevectors": 4, "frequency_cm-1": 35, "speed_km_per_s": 4.5, "lifetime_ps": 11, "percent_of_heat": 1.2}, {"branch": 3, "at": "q = (0, 1/9, 0)", "equivalent_wavevectors": 2, "frequency_cm-1": 21, "speed_km_per_s": 4.2, "lifetime_ps": 22, "percent_of_heat": 1.1}, {"branch": 1, "at": "q = (1/7, 1/9, 0)", "equivalent_wavevectors": 4, "frequency_cm-1": 18, "speed_km_per_s": 2.9, "lifetime_ps": 27, "percent_of_heat": 1.1}, {"branch": 2, "at": "q = (0, 1/9, 0)", "equivalent_wavevectors": 2, "frequency_cm-1": 16, "speed_km_per_s": 3.1, "lifetime_ps": 37, "percent_of_heat": 1.0}], "heat_capacity_weighted_anharmonic_linewidth_percent_of_frequency": 2.8, "cubic_forces_at_classical_thermal_displacements_percent_of_harmonic": 25, "four_phonon_percent_of_heat_carrying_phonons_scattering": 15, "tunnelling_percent_of_conductivity": 8}, "structure": {"cell": {"a": 9.767, "b": 7.371, "c": 5.651}, "sites": [["K", "8g", 0.1684, 0.3571, 0.25], ["Cu", "4a", 0, 0, 0], ["P", "4c", 0, 0.7668, 0.25]], "relaxed_in": "r²SCAN+rVV10", "starting_structure": "a calculated one from the Materials Project"}, "ground_state": {"method": "r²SCAN+rVV10", "program": "dft", "energy_above_hull_meV_per_atom": 0, "magnetic_order": "none"}, "notes_on_the_results": {"notes": ["The conductivity would be 21% higher without four-phonon scattering, and unchanged in the relaxation-time approximation.", "Our own correction for the longest sound waves, which phono3py's mesh samples poorly, gives 7% of the conductivity.", "The grains' walls are taken to scatter every phonon. The conductivity in grains includes 0.17 W/(m K) of tunnelling, which was calculated again with the walls' scattering added to the modes' widths. The values by axis within one grain include tunnelling.", "Tunnelling isn't calculated again for the mean values without four-phonon scattering and with one isotope of each element, but is held at 0.17 W/(m K).", "By the fitted force constants, the lowest optical mode at Γ is 81 cm⁻¹, moving the atoms mostly along a, with 91% of its kinetic energy on K; and the lowest mode of the waves that double the cell, at the zone-boundary point q = (1, 0, 0), is 50 cm⁻¹, moving the atoms mostly along c, with 54% of its kinetic energy on Cu, 23% on P and 22% on K. A mode can be low because its atoms are heavy, so these shares needn't show which atom is held most loosely.", "A separate calculation of its harmonic spectrum, by frozen waves, found no imaginary mode at its own wavevectors."]}, "run_times": {"this_property": ["Drawing of randomly displaced supercells: 1 s on 4 vCPUs (Intel Xeon).", "r²SCAN+rVV10 single point, 104 runs: from 8 s (32 atoms, 2×2×2 k-mesh) to 19 s (40 atoms, 12 k-points) on 16 vCPUs (AMD EPYC), summing to 21 min.", "r²SCAN+rVV10 single point, 40 runs: from 15 s (24 atoms, 2×2×2 k-mesh) to 22 s (32 atoms, 6 k-points) on 4 vCPUs (AMD EPYC), summing to 13 min.", "r²SCAN DFPT permittivity and Born charges with their ground state (8 atoms, 144 k-points, further k-points of its own for the field's response): 29 s on 16 vCPUs (AMD EPYC).", "phono3py and FourPhonon, phonon Boltzmann transport with three-phonon scattering and randomly sampled four-phonon processes, after a fit of force constants to given forces (8 atoms, 1,386 three-phonon q-points): 6.6 min on 16 vCPUs (AMD EPYC).", "Together these used 8.3 vCPU-hours."]}}